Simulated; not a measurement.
{"formula": "Mn3Fe", "space_group": "Immm", "property": "orbital make-up of the electronic states", "method": {"name": "r²SCAN, with Löwdin's projections of the states", "program": "our DFT code", "known_error": "In our tests on 61 crystals, our DFT code and VASP agreed within 0.05 eV on a centre and 1 point on a share nine times in ten, but another choice of orbitals often changes a share by 10 to 60% of itself, and typically moves a centre by 0.1 eV, or by 0.3 for an early metal's d and 0.7 for a metal's p."}, "notes": ["Our DFT code projects the states on free atoms' orbitals, made orthogonal by Löwdin's method, and our own script averages over energy, so counts and shares are approximate.", "A shell's centre is the mean energy of the middle 80% of its filled states, over all its element's atoms, and its marks are the means around their 10% and 90% points. Its count includes its share of the bonds, so a formally empty shell has one too.", "Energies are from the Fermi level, and states are counted down to −12 eV. A shell may have gaps between its marks, so its centre is a mean and needn't be a level. Weight in a distant band can pull a mark far out, and the centre too.", "Densities of states are of both spins, and are converged to about 5%, except beside narrow peaks and in dips. Those at the Fermi level are averaged over about 0.1 eV, so beside a steep edge they take in its tail.", "The rest of the states lies in shells that aren't named, such as most elements' outer s, or in no orbital, as between the atoms. Most metals' empty p shells aren't projected on, so their neighbours' counts and shares take in part of that weight.", "The remaining notes are on the crystal's structure and ground state.", "r²SCAN puts the magnetic metals Cr, Fe and Co too low in energy beside many of their compounds, so one that has been made can seem unstable, most of all where that element is among its competing phases.", "A non-collinear magnetic order, of which none was calculated, may be lower.", "r²SCAN can give a metal moments that are too large, or that the real one lacks, and can choose the wrong order.", "r²SCAN's large moments on Mn made several metals' volumes over 5% too large in our tests."], "structure": {"cell": {"a": 3.236, "b": 3.94, "c": 7.896}, "sites": [["Mn", "2a", 0, 0, 0], ["Mn", "4j", 0.5, 0, 0.2517], ["Fe", "2c", 0.5, 0.5, 0]], "relaxed_in": "r²SCAN", "starting_structure": "a calculated one from the Alexandria database"}, "values": {"filled_shells": {"Mn 3d": {"electrons_per_atom": 5.7, "centre_eV": -2.95, "lower_mark_eV": -4.5, "upper_mark_eV": -0.9}, "Fe 3d": {"electrons_per_atom": 7.0, "centre_eV": -1.64, "lower_mark_eV": -3.9, "upper_mark_eV": -0.4}}, "states_at_the_fermi_level_per_eV_per_atom": 0.76, "mean_states_per_eV_per_atom_in_ranges_from_the_fermi_level": {"−1.5 to 0 eV": 1.23, "−0.3 to 0 eV": 0.8, "0 to 0.3 eV": 0.58, "0 to 1.5 eV": 0.98}, "shares_at_the_fermi_level_percent": {"Mn 3d": 52, "Fe 3d": 33, "the rest": 16}, "states_at_the_fermi_level_per_eV_per_atom_of_its_element": {"Mn 3d": 0.52, "Fe 3d": 0.99}}, "ground_state": {"method": "r²SCAN", "program": "our DFT code", "energy_above_hull_meV_per_atom": 47, "magnetic_order": "antiferromagnetic"}, "notes_on_the_results": {"notes": ["Within 1.5 eV of the Fermi level the density of states, per eV and atom and averaged over about 0.1 eV, is highest (1.67) at −0.95 eV. Within 1.5 eV of the Fermi level it is lowest (0.46) at +0.30 eV.", "The remaining notes are on the crystal's structure and ground state.", "The crystal's relaxation began in space group I4/mmm with 4 atoms in the primitive cell, and didn't keep that symmetry."]}, "run_times": {"this_property": ["Our DFT code, r²SCAN single point with density of states (8 atoms, 495 k-points, 3,060-point k-mesh for the density of states, spin-polarised): 30 s on 16 vCPUs (AMD EPYC)."]}}